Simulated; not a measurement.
{"formula": "B2O3", "space_group": "Cmc2_1", "property": "surface energy and band edges", "of": {"face": "(1 0 0)", "termination": "O, with B at 0.34 Å beneath it as cut"}, "method": {"name": "r²SCAN on a slab, with HSE06 for the band edges that are marked so", "program": "dft", "known_error": "In our tests on ten faces, ionisation energies were on average 0.4 eV off in HSE06 and 0.8 in r²SCAN, and up to 1.1 and 1.7 too low (MgO), and seven faces' affinities 0.3 and 0.4 eV off on average, and up to 0.9 and 1.2; the surface energy is untested."}, "notes": ["The band edges are the crystal's own, and leave out the face's states in the gap.", "The cut breaks 21.0 B–O (1.51 Å) bonds per nm², for the two new faces together.", "The slab is bare and stoichiometric. A learned potential (PET-OMat) chose its cut and starting positions, from which r²SCAN relaxed it, with its middle held. A reconstruction may have been missed.", "The remaining notes are on the crystal's structure and ground state.", "The measured crystal that matches it was made under high pressure, and may be only metastable at normal pressure.", "A real form can lie above another if it is made at high pressure or temperature. DFT can also misrank two forms, as r²SCAN puts rutile above anatase, and hcp Co above bcc.", "The gap in r²SCAN is typically 20 to 30% too narrow, by our tests."], "caution": "Some of these results are doubtful; see the notes after them.", "structure": {"cell": {"a": 7.809, "b": 4.617, "c": 4.132}, "sites": [["B", "8b", 0.1651, 0.1591, 0], ["O", "4a", 0, 0.2453, 0.9325], ["O", "8b", 0.2091, 0.1304, 0.3505]], "relaxed_in": "r²SCAN", "starting_structure": "a measured one from the Crystallography Open Database", "slab": {"atoms": 50, "thickness_A": 19.5, "surface_cell": {"a": 4.13, "b": 4.62, "gamma": 90.0}}}, "values": {"surface_energy_J_per_m2": 0.81, "ionisation_energy_eV": 9.35, "electron_affinity_eV": -0.01, "ionisation_energy_hse06_eV": 10.29, "electron_affinity_hse06_eV": -0.35, "gap_at_face_eV": 8.1, "filled_surface_states_above_valence_top_eV": 0.29, "empty_surface_states_below_conduction_bottom_eV": 0.97, "tensile_surface_stress_averaged_over_directions_N_per_m": -3.0, "outer_atoms_move_out_from_slab_middle_A": {"O": 0.07}}, "measured": ["Measured on B2O3 (phase not stated): mean surface energy 0.096 J/m² (solid)."], "ground_state": {"method": "r²SCAN", "program": "dft", "energy_above_hull_meV_per_atom": 11, "magnetic_order": "none"}, "notes_on_the_results": {"notes": ["The lowest of the face's empty states lies only 0.96 eV under the vacuum level, and so may reach well outside the face.", "The gap is wider than any in our tests, so the band edges may be off by more than in those.", "The remaining notes are on the crystal's structure and ground state.", "The crystal lies 11 meV per atom above another structure of this formula, a measured one (COD 1510796) in space group P3_121."]}, "run_times": {"this_property": ["The learned potential PET-OMat, first guess at the structure, which DFT may not use (10 atoms): 8 s on 4 vCPUs (Intel Xeon).", "The learned potential PET-OMat, screening and relaxations of candidate slabs, 3 runs (at most 128 atoms): from 97 s (1 face) to 9.7 min (12 faces) on 16 vCPUs (AMD EPYC), summing to 13 min.", "r²SCAN relaxation in a fixed cell, 3 runs (cell with vacuum, 5 steps): from 14 s to 33 s (both of those: 30 atoms, 16 k-points) on 4 vCPUs, summing to 74 s.", "r²SCAN single point, 6 runs: from 4 s (10 atoms, 175 k-points) to 44 s (50 atoms, 15 k-points, cell with vacuum) on 4 vCPUs, summing to 1.8 min.", "r²SCAN relaxation in a fixed cell, 3 runs (cell with vacuum): from 18 s (50 atoms, 16 k-points, 4 steps) to 26 s (80 atoms, 12 k-points, 5 steps) on 16 vCPUs (Intel Xeon), summing to 66 s.", "r²SCAN single point, 2 runs (cell with vacuum): 20 s (80 atoms, 15 k-points) and 28 s (50 atoms, 25 k-points) on 16 vCPUs (Intel Xeon).", "r²SCAN single point, 4 runs (cell with vacuum): from 13 s (30 atoms, 9 k-points) to 47 s (50 atoms, 25 k-points) on 4 vCPUs (Intel Xeon), summing to 95 s.", "r²SCAN single point with band energies, 3 runs (cell with vacuum): from 31 s (50 atoms, 25 k-points, bands at 33 k-points) to 51 s (80 atoms, 15 k-points, bands at 26 k-points) on 16 vCPUs (Intel Xeon), summing to 2.0 min.", "r²SCAN single point with band energies, 2 runs (10 atoms, bands at 1 k-point): 7 s (64 k-points) and 7 s (90 k-points) on 4 vCPUs (Intel Xeon).", "HSE06 single point with band energies (10 atoms, 64 k-points, bands at 4 k-points): 6 s on 16 vCPUs (AMD EPYC).", "HSE06 single point, 3 runs (cell with vacuum): from 15 s (30 atoms, 9 k-points) to 43 s (50 atoms, 6 k-points) on 16 vCPUs (Intel Xeon), summing to 80 s.", "Together these used 5.2 vCPU-hours.", "These runs were for 3 cuts of its faces together."]}}